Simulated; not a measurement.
{"series": "The resistivity of foreign atoms between the sites of Ti3Al", "what_changes": "the foreign element", "about": "These values are gathered from the members' own records, and the series may have further members that aren't given here. A pair of members is compared in the methods that have both. The methods disagree on it if two put it in opposite orders, each by more than any stated margin, and it's otherwise too close to tell if one is within that margin. Signs are counted likewise. A percentage is null where the mean size is within the margin. Agreement between methods doesn't show that they're right.", "quantities": [{"quantity": "the added resistivity in the dilute limit, in µΩ·cm per at.%, as a mean over directions", "methods_and_checks": ["The cold residual resistivity of a lone relaxed defect, by plane-wave PAW DFT, with no spin–orbit coupling. This method passed its lab check on elemental metals. The main method differed from the measured residual resistivities of 67 solutes and vacancies, in 12 elemental metals, by 30% on average, where our limit for passing is 35%. The 6 vacancies were off by a factor of 1.6 on average (5 too high), and the 12 solutes in cobalt by a factor of 1.6 on average (11 too low). The worst was a magnetic solute, too low by a factor of 4.9 in r²SCAN, but within a quarter in three other functionals. The main method differed from 6 less certain values, among them Ru's only two, by a factor of 2.3 on average. We found no measurement for Rh, Ir or a compound."], "members": [{"member": "C"}, {"member": "N"}, {"member": "O"}, {"member": "Cl"}]}]}